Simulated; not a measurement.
{"formula": "Y3Al2Sn4", "space_group": "C2/m", "property": "plasma frequency and Fermi velocity", "method": {"name": "r²SCAN", "program": "The DFT code and BoltzTraP2 26.3.1", "known_error": "In our tests on 28 metals, its plasma frequencies missed the measured ones by 13% in the median and were mostly too high, most of all in the magnets Fe and FeSn, at 1.7 and 2.6 times the measured."}, "notes": ["BoltzTraP2 interpolated the bands from 1986 irreducible k-points. The sums over the Fermi surface are at 300 K, without spin–orbit coupling. The plasma frequency is Drude's, unscreened. All electrons are taken to have one mean free path λ, which isn't calculated. Correlations that make electrons heavier are left out."], "structure": {"cell": {"a": 15.922, "b": 4.502, "c": 6.961, "beta": 113.1}, "sites": [["Y", "2a", 0, 0, 0], ["Y", "4i", 0.13, 0, 0.6124], ["Al", "4i", 0.3303, 0, 0.0124], ["Sn", "4i", 0.2133, 0, 0.2441], ["Sn", "4i", 0.4896, 0, 0.6983]], "relaxed_in": "r²SCAN", "starting_structure": "a calculated one from the Alexandria database"}, "values": {"plasma_frequency_eV": 2.98, "rms_fermi_velocity_1e5_m_per_s": 4.99, "resistivity_times_mean_free_path_1e-16_ohm_m2": 29.5, "lowest_plasma_frequency_eV": 2.66, "highest_plasma_frequency_eV": 3.42, "resistivity_times_mean_free_path_along_best_axis_1e-16_ohm_m2": 24.0, "resistivity_times_mean_free_path_along_worst_axis_1e-16_ohm_m2": 33.4}, "ground_state": {"method": "r²SCAN", "program": "dft", "energy_above_hull_meV_per_atom": 51, "magnetic_order": "none"}, "notes_on_the_results": {"notes": ["The plasma frequency is 3.42 eV at 5° from c, 2.80 along b and 2.66 at 5° from the normal to the bc plane, with a root mean square of 2.98. On their own k-mesh, these sums have 0.35 states per eV and atom at the Fermi level.", "The resistivity times λ is 24.0 × 10⁻¹⁶ Ω m² at 2° from c, 33.0 at 2° from the normal to the bc plane and 33.4 along b, with a harmonic mean of 29.5."]}, "run_times": {"this_property": ["r²SCAN single point with band energies, 7 runs (9 atoms, 192 k-points): from 9 s (bands at 94 k-points) to 37 s (bands at 1,986 k-points) on 16 vCPUs, summing to 1.9 min.", "BoltzTraP2, band interpolation and Boltzmann transport, 4 runs (9 atoms, 5 bands): from 3 s (94 irreducible k-points) to 15 s (1,986 irreducible k-points) on 4 vCPUs (Intel Xeon), summing to 25 s.", "Together these used 32 vCPU-minutes."]}}